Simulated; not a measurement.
{"formula": "Rb2KAuO2", "space_group": "Pnnm", "property": "spin–orbit splittings at the band edges", "method": {"name": "r²SCAN with spin–orbit coupling", "program": "dft", "known_error": "In our tests on 11 semiconductors with no atom heavier than tellurium, r²SCAN's split-off energies were typically 5% under the measured ones (in Carrier and Wei, arXiv:cond-mat/0403409), while its gaps are usually too narrow, and its spin splittings have had only one test against measurement (Sakano et al., arXiv:1205.3005)."}, "notes": ["The bands, and so the gap, were made self-consistent with spin–orbit coupling, with no atom moved.", "The crystal has an inversion, which with time reversal keeps every level twofold, so no band's spins are split.", "Coordinates of k are in the reciprocal axes of the conventional cell.", "The remaining notes are on the crystal's structure and ground state.", "In our tests on compounds of Rh, Ir, Pd, Pt or Au with oxygen or a halogen, the gap in r²SCAN+rVV10 was typically 30 to 50% narrower than HSE06's, which may itself be too wide.", "With spin–orbit coupling a gap in r²SCAN+rVV10 is usually too narrow, so it needn't be nearer the real one than the gap without."], "structure": {"cell": {"a": 6.027, "b": 10.958, "c": 4.225}, "sites": [["Rb", "4g", 0.3731, 0.2472, 0], ["K", "2a", 0, 0, 0], ["Au", "2c", 0, 0.5, 0], ["O", "4g", 0.2671, 0.6097, 0]], "relaxed_in": "r²SCAN+rVV10", "starting_structure": "a calculated one, made by putting other elements into a structure from the Materials Project or the Crystallography Open Database and relaxing it with the learned potential PET-OMat"}, "values": {"r²SCAN_gap_without_the_coupling_eV": 2.26, "r²SCAN_gap_with_the_coupling_eV": 2.16, "valence_top_at": "zone-boundary point k = (0, 0.5, 0.5)", "conduction_bottom_at": "near k = (0.12, 0, 0)", "valence_spin_splitting_meV": 0, "valence_spin_splitting_coefficient_α_eV_Å": 0, "conduction_spin_splitting_meV": 0, "conduction_spin_splitting_coefficient_α_eV_Å": 0}, "ground_state": {"method": "r²SCAN+rVV10", "program": "dft", "energy_above_hull_meV_per_atom": 36, "magnetic_order": "none"}, "notes_on_the_results": {"notes": ["Without the coupling, neither edge is a threefold level that lies clear of the other bands, so no split-off energy is given."]}, "run_times": {"this_property": ["r²SCAN single point, 2 runs (12 atoms): 16 s (36 k-points) and 31 s (140 k-points) on 4 vCPUs (Intel Xeon).", "r²SCAN single point with band energies (12 atoms, 36 k-points, bands at 66 k-points): 7 s on 16 vCPUs (AMD EPYC).", "r²SCAN single point with band energies, 2 runs (12 atoms, 36 k-points): 21 s (bands at 14 k-points) and 29 s (bands at 35 k-points) on 4 vCPUs (Intel Xeon).", "r²SCAN+SOC single point with band energies (12 atoms, 36 k-points, with a search for the band edges over many further k-points): 11 s on 16 vCPUs (AMD EPYC).", "Together these used 11 vCPU-minutes."]}}